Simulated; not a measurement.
{"formula": "CsCeScS5", "space_group": "Cmcm", "property": "spin–orbit splittings at the band edges", "method": {"name": "r²SCAN with spin–orbit coupling", "program": "dft", "known_error": "In our tests on 11 semiconductors with no atom heavier than tellurium, r²SCAN's split-off energies were typically 5% under the measured ones (in Carrier and Wei, arXiv:cond-mat/0403409), while its gaps are usually too narrow, and its spin splittings have had only one test against measurement (Sakano et al., arXiv:1205.3005)."}, "notes": ["The bands, and so the gap, were made self-consistent with spin–orbit coupling, with no atom moved.", "The crystal has an inversion, which with time reversal keeps every level twofold, so no band's spins are split.", "Coordinates of k are in the reciprocal axes of the conventional cell.", "The remaining notes are on the crystal's structure and ground state.", "r²SCAN leaves the 4f electron of trivalent Ce at the Fermi level, which can make an insulator a metal. A partly filled 4f shell has several states in r²SCAN, and a calculation can end in one that is up to 0.1 eV per atom above the lowest."], "caution": "The crystal's structure or ground state is in some doubt; see the notes after the results.", "structure": {"cell": {"a": 3.915, "b": 20.913, "c": 10.09}, "sites": [["Cs", "4c", 0, 0.1617, 0.25], ["Ce", "4c", 0, 0.3841, 0.25], ["Sc", "4a", 0, 0, 0], ["S", "4c", 0, 0.9789, 0.25], ["S", "8f", 0, 0.2, 0.647], ["S", "8f", 0, 0.4182, 0.5154]], "relaxed_in": "r²SCAN+rVV10", "starting_structure": "a guess, made by putting other elements into another crystal's structure, and relaxing or resizing it with learned potentials"}, "values": {"r²SCAN_gap_without_the_coupling_eV": 0.72, "r²SCAN_gap_with_the_coupling_eV": 0.61, "valence_top_at": "near k = (0.08, 0, 0)", "conduction_bottom_at": "near k = (0.5, 0.17, 0)", "valence_spin_splitting_meV": 0, "valence_spin_splitting_coefficient_α_eV_Å": 0, "conduction_spin_splitting_meV": 0, "conduction_spin_splitting_coefficient_α_eV_Å": 0}, "ground_state": {"method": "r²SCAN+rVV10", "program": "dft", "energy_above_hull_meV_per_atom": 0, "magnetic_order": "none"}, "notes_on_the_results": {"notes": ["Without the coupling, neither edge is a threefold level that lies clear of the other bands, so no split-off energy is given.", "The remaining notes are on the crystal's structure and ground state.", "At its size, the gap in r²SCAN+rVV10 is typically 20 to 40% too narrow, by our tests, and can be under half the real one.", "Its Ce comes out tetravalent, with no moment, which is doubtful in a compound without N, O, F or Cl: in our tests Ce was trivalent in all 30 such compounds that had a gap and a measured structure, though most of their formulas ask for that. So the real crystal, if it exists, may have moments on Ce, and then a narrower gap or none, whatever the method's usual error."]}, "run_times": {"this_property": ["r²SCAN single point, 2 runs (16 atoms): 18 s (24 k-points) and 38 s (120 k-points) on 4 vCPUs (Intel Xeon).", "r²SCAN single point with band energies, 2 runs (16 atoms, 81 k-points): 6 s (bands at 25 k-points) and 8 s (bands at 87 k-points) on 16 vCPUs (AMD EPYC).", "r²SCAN single point with band energies, 2 runs (16 atoms, 81 k-points, bands at 11 k-points): 39 to 50 s each on 4 vCPUs (Intel Xeon).", "r²SCAN+SOC single point with band energies (16 atoms, 40 k-points, with a search for the band edges over many further k-points): 29 s on 16 vCPUs (Intel Xeon).", "Together these used 21 vCPU-minutes."]}}